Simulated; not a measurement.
{"material": "amorphous La₂Si₂O₇", "defect": "Hf in place of La", "method": "These results are calculated by density functional theory, in the hybrid HSE06 unless a key names another functional. The film is modelled by 6 periodic cells, with no surface, which were chosen from 8 for a low energy, a wide gap and few dangling bonds. First the learned potential PET-MAD-S 1.6 quenched them from the melt at about 70 K/ps, with springs to keep hot anions from pairing. r²SCAN then aged each by keeping whichever of over 100 local disturbances lowered it, and r²SCAN+rVV10 relaxed it to zero stress. Plain r²SCAN then relaxed its atoms once more. Each site is a random La atom of a cell. The film only relaxes about the defect, and isn't melted or annealed with it, so an impurity that was there during growth may be bonded otherwise. Our plane-wave PAW DFT code relaxed each charge at fixed volume and spin, first in r²SCAN (500 eV) from distorted starts and from the neighbouring charges' structures, and then in HSE06 (450 eV) from the best of those, at Γ. Spin–orbit coupling and zero-point motion are left out. Charged cells have Kumagai and Oba's correction, and vertical levels that of Gake et al., both in our own code, with the film's dielectric constants from perturbation theory in r²SCAN, at Γ in one to three of its cells.", "known_error": "In our tests, mostly on vacancies, H and main-group guests in oxides and nitrides, a site's thermodynamic level in HSE06 moved by 0.05 eV in VASP at the same structures (root mean square), by 0.2 in a cell four times as large, and by 0.2 with 60% more starts, which moved a mean of six sites by 0.1. Most hardly moved, and a few by 1 eV or more. Those starts moved HSE06's vertical levels by 0.4 eV, and formation energies in both HSE06 and r²SCAN by 0.2, apart from two sites in Si₃N₄. Where we compared them, HSE06's gaps of such cells lay from about 1.5 eV under measured ones (SiO₂ and AlN) to about 1 over (Nb₂O₅), so whether a level near an edge is in a real film's gap isn't settled.", "check_against_measurements": "In HSE06, eleven vertical levels in amorphous oxides were 0.9 eV from measured absorption, photoemission and detrapping energies (root mean square), which misses our bar of 0.6, though an absorption also has the attraction that these leave out. The error in a change was 1.2 eV, against 2.1 for predicting none. HSE06's thermodynamic levels in two silicate glasses failed against redox potentials in melts: under 80% of pairs were in order, and changes were worse than predicting none. A melt compensates each charge and these cells don't, and the errors follow the defect's charge, by about 1 eV for each unit.", "definitions": "A level is the Fermi level at which two relaxed charges are equal in energy, whatever barrier lies between them. A vertical level keeps the atoms of its first charge, and has no attraction between electron and hole. Each method's edges are its own highest filled and lowest empty levels of the same cell with nothing added. They can be tail states, and they and the film's own traps can lie on the miscoordinated atoms that a fast quench leaves. U is the level at which a charge gains an electron less that at which it loses one. It is given only at sites where every carrier is on or beside the defect, and the spin on the Hf changes in both steps with no bond between anions made or broken, so its mean needn't be the difference of the mean levels. A carrier counts as spread if under about half of it lies in a sphere of 15 atoms' volume. So small a cell can't hold a shallow, hydrogen-like state. A state with no unpaired electron is spin-restricted. Each method has its own state of each charge, which is the lowest that it found, except that one with a spread carrier has to be 0.7 eV lower to count, and one with a carrier trapped elsewhere 0.5 eV. Charges that weren't tried can be lower, as the film itself can trap further carriers. A bond is any contact within 0.45 Å of the covalent radii's sum that no third atom bridges at over 80°. Formation energies have the Fermi level at the method's own valence edge, and exchange atoms with hcp Hf and double hcp La. They leave out what the glass itself gained, where undoing the defect shows a gain. If the Hf held all the change, its formal valence would be the charge plus 3.", "charges_tried": ["+1", "0", "−1"], "sites": 6, "levels": [{"charges": "+1/0", "above_valence_edge_in_hse06_ev": {"mean": 4.86, "standard_deviation": 0.42, "sites": 6}, "below_conduction_edge_in_hse06_ev": {"mean": 0.97, "standard_deviation": 0.26, "sites": 6}, "above_valence_edge_by_site_in_hse06_ev": [5.27, 4.87, 5.45, 4.64, 4.41, 4.54], "above_valence_edge_in_r2scan_ev": {"mean": 3.99, "standard_deviation": 0.44, "sites": 6}}, {"charges": "0/−1", "above_valence_edge_in_hse06_ev": {"mean": 4.33, "standard_deviation": 0.44, "sites": 6}, "below_conduction_edge_in_hse06_ev": {"mean": 1.5, "standard_deviation": 0.45, "sites": 6}, "above_valence_edge_by_site_in_hse06_ev": [4.54, 4.7, 3.61, 4.43, 4.0, 4.7], "above_valence_edge_in_r2scan_ev": {"mean": 3.56, "standard_deviation": 0.38, "sites": 6}}, {"charges": "+1/−1", "above_valence_edge_in_hse06_ev": {"mean": 4.6, "standard_deviation": 0.24, "sites": 6}, "below_conduction_edge_in_hse06_ev": {"mean": 1.24, "standard_deviation": 0.11, "sites": 6}, "above_valence_edge_by_site_in_hse06_ev": [4.9, 4.78, 4.53, 4.54, 4.21, 4.62], "above_valence_edge_in_r2scan_ev": {"mean": 3.77, "standard_deviation": 0.19, "sites": 6}}], "vertical_levels": [{"from_charge": "0", "to_charge": "+1", "above_valence_edge_in_hse06_ev": {"mean": 2.78, "standard_deviation": 0.86, "sites": 6}, "below_conduction_edge_in_hse06_ev": {"mean": 3.06, "standard_deviation": 0.85, "sites": 6}, "above_valence_edge_by_site_in_hse06_ev": [3.59, 3.57, 1.44, 3.22, 2.75, 2.11]}, {"from_charge": "0", "to_charge": "−1", "above_valence_edge_in_hse06_ev": {"mean": 5.41, "standard_deviation": 0.31, "sites": 2}, "below_conduction_edge_in_hse06_ev": {"mean": 0.44, "standard_deviation": 0.43, "sites": 2}, "above_valence_edge_by_site_in_hse06_ev": [null, null, 5.19, null, null, 5.62], "notes_on_hse06": ["At 4 of the 6 sites there is no value, as a carrier lay away from the defect, the orbital nearest the gap wasn't the defect's, the changed state wasn't found on it, or a calculation failed. The mean leaves such sites out."]}, {"from_charge": "−1", "to_charge": "0", "above_valence_edge_in_hse06_ev": {"mean": 1.73, "standard_deviation": 0.26, "sites": 6}, "below_conduction_edge_in_hse06_ev": {"mean": 4.1, "standard_deviation": 0.28, "sites": 6}, "above_valence_edge_by_site_in_hse06_ev": [1.91, 1.32, 2.05, 1.58, 1.65, 1.87]}], "u_by_charge_in_hse06_ev": {"0": {"mean": -0.53, "standard_deviation": 0.7, "sites": 6}}, "states_in_hse06": [{"charge": "+1", "sites_where_it_is_the_lowest_of_the_charges_tried_somewhere_in_the_gap": 6, "sites_by_unpaired_electrons": {"0": 6}, "bonds_of_the_added_Hf": {"O": {"mean_number": 6.7, "mean_length_angstrom": 2.19}}, "formation_energy_in_r2scan_ev": {"mean": -1.57, "standard_deviation": 0.45, "sites": 6}}, {"charge": "0", "sites_by_where_its_carriers_lie": {"on or beside the defect": 6}, "sites_where_it_is_the_lowest_of_the_charges_tried_somewhere_in_the_gap": 1, "sites_by_unpaired_electrons": {"1": 6}, "sites_by_element_with_most_spin": {"Hf": 5, "Si": 1}, "spin_on_the_added_Hf_where_the_state_has_unpaired_electrons": {"mean": 0.46, "standard_deviation": 0.2, "sites": 6}, "bonds_of_the_added_Hf": {"O": {"mean_number": 5.7, "mean_length_angstrom": 2.19}, "Si": {"mean_number": 0.2, "mean_length_angstrom": 3.2}}, "formation_energy_in_r2scan_ev": {"mean": 2.42, "standard_deviation": 0.7, "sites": 6}}, {"charge": "−1", "sites_by_where_its_carriers_lie": {"on or beside the defect": 6}, "sites_where_it_is_the_lowest_of_the_charges_tried_somewhere_in_the_gap": 6, "sites_by_unpaired_electrons": {"0": 6}, "bonds_of_the_added_Hf": {"O": {"mean_number": 5.3, "mean_length_angstrom": 2.16}, "Si": {"mean_number": 0.8, "mean_length_angstrom": 2.89}}, "formation_energy_in_r2scan_ev": {"mean": 5.97, "standard_deviation": 0.71, "sites": 6}}], "film": {"cells": 6, "atoms_in_a_cell": {"La": 20, "O": 70, "Si": 20}, "atoms_of_all_its_cells_by_number_of_bonds_in_r2scan": {"La": {"6": 12, "7": 42, "8": 59, "9": 7}, "O": {"2": 26, "3": 247, "4": 147}, "Si": {"4": 120}}, "density_in_r2scan_rvv10_g_per_cm3": 4.7, "static_dielectric_constant_in_r2scan": 13.55, "electronic_dielectric_constant_in_r2scan": 3.26, "gap_in_hse06_ev": 5.83, "gap_in_r2scan_ev": 4.61, "cells_found_to_trap_one_hole_stably_with_nothing_added_in_hse06": "6 of 6", "level_of_that_hole_above_valence_edge_in_hse06_ev": {"mean": 1.02, "standard_deviation": 0.19, "sites": 6}, "cells_found_to_trap_one_electron_stably_with_nothing_added_in_hse06": "6 of 6", "level_of_that_electron_above_valence_edge_in_hse06_ev": {"mean": 5.15, "standard_deviation": 0.28, "sites": 6}}, "run_times": ["a batch of r²SCAN relaxations in our DFT code, 100 runs (110 atoms): 13 to 927 s each on 16 vCPUs (AMD EPYC, Intel Xeon).", "a batch of HSE06 relaxations in our DFT code, 33 runs (110 atoms): 46 to 433 s each on 16 vCPUs (AMD EPYC).", "a batch of HSE06 single points in our DFT code, 6 runs (110 atoms): 121 to 175 s each on 16 vCPUs (AMD EPYC)."]}